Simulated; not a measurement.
{"material": "YH₂ on Si(111)", "family": "metallic compounds on silicon and germanium", "design": {"semiconductor": "Si", "face": "(111)", "contact": "YH2"}, "name": "YH₂ on Si(111)", "semiconductor": "Si", "semiconductor_face": "(111)", "contact": "YH2", "contact_structure": "relaxed from COD 9009050", "contact_space_group": "Fm-3m", "spin": "none, so any magnetic order is left out", "terminating_element": null, "segregated_element": null, "method": "Periodic cells of alternating semiconductor and contact, each with two interfaces and its own orientation of the contact, which takes the strain. The learned potential PET-MAD chose each cell's endings and arrangement. Our DFT code then relaxed all but the semiconductor's middle in r²SCAN (PAW, 480 eV). A barrier joins r²SCAN's Fermi level to the bulk's HSE06 band edges through the electrostatic potential in that middle, with spin–orbit coupling in the valence edge. It and the interface energy are means of the cell's two interfaces. The interface energy is against the bulk semiconductor and the strained contact, whose strain energy is the learned potential's, at the chemical potentials given, which are in the middle of any range that is left free, and against the pure element for any added atoms. That with no reservoir has each cell at the potentials that favour it least, of those that the two crystals allow. A relaxation has settled once its forces are under 0.12 eV/Å and the next step promises under 0.03 eV, or once they are under 0.35 eV/Å and two steps have gained under 0.03 eV.", "check_against_measurements": {"summary": "This method failed its comparison with measurements on such contacts. Against published barriers of 12 compound contacts on Si and Ge, half of them sputtered nitrides and most with one reading, it was 0.30 eV off (root mean square). The difference between two contacts was 0.36 eV off, which is worse than the 0.26 eV of predicting none, and had the right sign in only 7 of 18 pairs that differ by 0.2 eV or more. Three of the nitrides, including the worst miss, had an amorphous layer at the interface, which the calculation lacks, but it fails without them too. SiGe and interface energies are unchecked. So these values are this method's, and aren't known to be a real contact's.", "properties": {}}, "notes": ["every interface is clean and at 0 K; the search lets the outer 3 to 4 Å of each crystal mix, which for a reactive metal can take up most or all of the contact, as that may be only 11 Å thick", "the search is short and can miss the lowest arrangement, and the barriers have no image lowering or band bending", "the k-mesh is shifted to leave out the zone's centre, so states at a band's very edge aren't sampled; a negative barrier means that the Fermi level lies in the band, and its size is rough", "VASP supplied the band edges' small steps from the k-mesh to the true extrema, and the spin–orbit shift"], "caution": "Some of these results are doubtful; see the notes after them.", "electron_barrier_eV": 0.23, "hole_barrier_eV": 0.89, "hse06_band_gap_eV": 1.12, "interface_energy_J_per_m2": -0.07, "interface_energy_with_no_reservoir_J_per_m2": 0.31, "values_are": "means over the cells", "cells_without_a_result": 0, "barrier_standard_error_eV": 0.14, "barrier_standard_error_is": "from these cells' scatter", "chemical_potentials_against_the_elements_eV": {"Si": 0.0, "Y": -1.22, "H": -0.61}, "cells": [{"contact_face": "(111)", "contact_strains_percent": [4.6, 4.6], "area_angstrom2": 38.4, "formula": "H24Si48Y15", "electron_barrier_eV": 0.09, "hole_barrier_eV": 1.03, "interface_energy_J_per_m2": -0.11, "k_mesh": [6, 6, 1], "largest_force_eV_per_angstrom": 0.022, "relaxation_settled": true, "thickest_mixed_layer_angstrom": 0.0, "contact_atoms": 39, "contact_atoms_over_3.6_angstrom_from_the_semiconductors": 27, "structure_from_the_learned_potential": {"lattice_angstrom": [[0.0, 6.662, 0.0], [-5.77, -3.331, 0.0], [1.882, -1.116, 39.014]], "species": ["Y", "Y", "Y", "H", "H", "H", "H", "H", "H", "Y", "Y", "Y", "Si", "Si", "Si", "Si", "Si", "Si", "Si", "Si", "Si", "Si", "Si", "Si", "Si", "Si", "Si", "Si", "Si", "Si", "Si", "Si", "Si", "Si", "Si", "Si", "Si", "Si", "Si", "Si", "Si", "Si", "Si", "Si", "Si", "Si", "Si", "Si", "Si", "Si", "Si", "Si", "Si", "Si", "Si", "Si", "Si", "Si", "Si", "Si", "Y", "Y", "Y", "H", "H", "H", "H", "H", "H", "Y", "Y", "Y", "H", "H", "H", "H", "H", "H", "Y", "Y", "Y", "H", "H", "H", "H", "H", "H"], "cartesian_positions_angstrom": [[-3.832, 4.44, -16.513], [-5.755, 1.109, -16.513], [-1.908, 1.109, -16.513], [-1.91, 3.332, -15.809], [-5.756, 3.332, -15.809], [-3.833, 0.001, -15.809], [-3.839, 4.443, -14.242], [-5.762, 1.112, -14.242], [-1.915, 1.112, -14.242], [-1.915, 3.332, -13.582], [-5.761, 3.332, -13.582], [-3.838, 0.0, -13.582], [-5.757, -1.111, -11.487], [-3.834, 2.22, -11.487], [-1.911, 5.552, -11.487], [-5.756, 3.331, -10.581], [-1.91, 3.332, -10.581], [-3.833, -0.0, -10.581], [-1.917, 3.33, -8.241], [-5.761, 3.331, -8.241], [-3.84, 0.0, -8.241], [-1.916, 1.108, -7.464], [-5.764, 1.109, -7.464], [-3.84, 4.441, -7.464], [-1.923, 1.11, -5.104], [-3.846, -2.221, -5.104], [0.0, 4.442, -5.104], [0.0, 2.221, -4.318], [-1.923, -1.11, -4.318], [-3.846, 2.221, -4.318], [0.0, 2.221, -1.963], [-1.923, -1.11, -1.963], [-3.846, 2.221, -1.963], [-3.846, 0.0, -1.178], [0.0, 6.662, -1.178], [-1.923, 3.331, -1.178], [-3.846, 0.0, 1.178], [0.0, 6.662, 1.178], [-1.923, 3.331, 1.178], [-1.923, 1.11, 1.963], [-3.846, -2.221, 1.963], [0.0, 4.442, 1.963], [-1.923, 1.11, 4.318], [-3.846, -2.221, 4.318], [0.0, 4.442, 4.318], [0.0, 2.221, 5.104], [-1.923, -1.11, 5.104], [-3.846, 2.221, 5.104], [-3.85, 2.217, 7.462], [-5.773, -1.112, 7.462], [-1.926, 5.55, 7.462], [-1.928, 3.33, 8.236], [-3.851, -0.002, 8.236], [-5.773, 3.329, 8.236], [-1.937, 3.33, 10.577], [-3.86, -0.001, 10.577], [-0.014, -0.001, 10.577], [-0.014, 4.439, 11.478], [-1.938, 1.108, 11.478], [-3.861, -2.224, 11.478], [-1.937, 3.324, 13.583], [-3.86, -0.007, 13.583], [-0.013, 6.655, 13.583], [-0.012, 2.217, 14.24], [-3.859, 2.217, 14.24], [-1.935, -1.114, 14.24], [-1.941, 3.326, 15.813], [-3.864, -0.006, 15.813], [-0.018, -0.006, 15.813], [-3.864, 2.212, 16.512], [-0.018, 2.212, 16.512], [-1.941, 5.544, 16.512], [-0.018, 4.435, 17.254], [-3.864, -2.227, 17.254], [-1.941, 1.104, 17.254], [-3.868, 2.215, 18.784], [-1.945, -1.116, 18.784], [-0.022, 2.215, 18.784], [-0.022, 4.434, 19.507], [-3.869, 4.434, 19.507], [-1.946, 1.102, 19.507], [-1.946, 3.325, 20.233], [-0.023, -0.006, 20.233], [-3.869, -0.006, 20.233], [-0.027, 4.437, 21.766], [-3.873, -2.226, 21.766], [-1.95, 1.106, 21.766]]}, "structure_relaxed_in_r2scan": {"lattice_angstrom": [[0.0, 6.662, 0.0], [-5.77, -3.331, 0.0], [1.91, -1.13, 38.952]], "species": ["Y", "Y", "Y", "H", "H", "H", "H", "H", "H", "Y", "Y", "Y", "Si", "Si", "Si", "Si", "Si", "Si", "Si", "Si", "Si", "Si", "Si", "Si", "Si", "Si", "Si", "Si", "Si", "Si", "Si", "Si", "Si", "Si", "Si", "Si", "Si", "Si", "Si", "Si", "Si", "Si", "Si", "Si", "Si", "Si", "Si", "Si", "Si", "Si", "Si", "Si", "Si", "Si", "Si", "Si", "Si", "Si", "Si", "Si", "Y", "Y", "Y", "H", "H", "H", "H", "H", "H", "Y", "Y", "Y", "H", "H", "H", "H", "H", "H", "Y", "Y", "Y", "H", "H", "H", "H", "H", "H"], "cartesian_positions_angstrom": [[-3.841, 4.445, -16.487], [-5.764, 1.114, -16.487], [-1.917, 1.114, -16.487], [-1.917, 3.335, -15.82], [-5.763, 3.335, -15.82], [-3.84, 0.004, -15.82], [-3.836, 4.442, -14.215], [-5.759, 1.11, -14.215], [-1.912, 1.11, -14.215], [-1.909, 3.329, -13.61], [-5.755, 3.329, -13.61], [-3.832, -0.002, -13.61], [-5.756, -1.113, -11.494], [-3.833, 2.218, -11.494], [-1.91, 5.549, -11.494], [-5.752, 3.326, -10.582], [-1.906, 3.326, -10.582], [-3.829, -0.005, -10.582], [-1.921, 3.334, -8.24], [-5.769, 3.333, -8.24], [-3.845, 0.001, -8.24], [-1.918, 1.11, -7.462], [-5.763, 1.11, -7.462], [-3.841, 4.44, -7.462], [-1.923, 1.11, -5.104], [-3.846, -2.221, -5.104], [0.0, 4.442, -5.104], [0.0, 2.221, -4.318], [-1.923, -1.11, -4.318], [-3.846, 2.221, -4.318], [0.0, 2.221, -1.963], [-1.923, -1.11, -1.963], [-3.846, 2.221, -1.963], [-3.846, 0.0, -1.178], [0.0, 6.662, -1.178], [-1.923, 3.331, -1.178], [-3.846, 0.0, 1.178], [0.0, 6.662, 1.178], [-1.923, 3.331, 1.178], [-1.923, 1.11, 1.963], [-3.846, -2.221, 1.963], [0.0, 4.442, 1.963], [-1.923, 1.11, 4.318], [-3.846, -2.221, 4.318], [0.0, 4.442, 4.318], [0.0, 2.221, 5.104], [-1.923, -1.11, 5.104], [-3.846, 2.221, 5.104], [-3.854, 2.22, 7.464], [-5.778, -1.111, 7.463], [-1.931, 5.551, 7.463], [-1.926, 3.328, 8.243], [-3.85, -0.004, 8.243], [-5.773, 3.328, 8.243], [-1.946, 3.334, 10.587], [-3.869, 0.003, 10.587], [-0.022, 0.003, 10.587], [-0.018, 4.442, 11.5], [-1.941, 1.111, 11.5], [-3.865, -2.22, 11.5], [-1.945, 3.331, 13.62], [-3.868, 0.0, 13.62], [-0.022, 6.662, 13.62], [-0.018, 2.218, 14.227], [-3.865, 2.218, 14.227], [-1.941, -1.113, 14.227], [-1.942, 3.326, 15.832], [-3.865, -0.005, 15.831], [-0.019, -0.005, 15.832], [-3.866, 2.216, 16.502], [-0.019, 2.216, 16.502], [-1.942, 5.547, 16.502], [-0.024, 4.439, 17.242], [-3.87, -2.224, 17.242], [-1.947, 1.108, 17.242], [-3.865, 2.213, 18.769], [-1.942, -1.118, 18.769], [-0.019, 2.213, 18.769], [-0.015, 4.432, 19.485], [-3.862, 4.432, 19.485], [-1.938, 1.1, 19.485], [-1.935, 3.319, 20.202], [-0.012, -0.012, 20.202], [-3.858, -0.012, 20.202], [-0.006, 4.425, 21.728], [-3.852, -2.237, 21.728], [-1.929, 1.094, 21.728]]}}, {"contact_face": "(111)", "contact_strains_percent": [4.6, 4.6], "area_angstrom2": 38.4, "formula": "H30Si48Y15", "electron_barrier_eV": 0.37, "hole_barrier_eV": 0.75, "interface_energy_J_per_m2": -0.02, "k_mesh": [6, 6, 1], "largest_force_eV_per_angstrom": 0.044, "relaxation_settled": true, "thickest_mixed_layer_angstrom": 0.0, "contact_atoms": 45, "contact_atoms_over_3.6_angstrom_from_the_semiconductors": 27, "structure_from_the_learned_potential": {"lattice_angstrom": [[0.0, 6.662, 0.0], [-5.77, -3.331, 0.0], [0.003, -2.216, 39.614]], "species": ["H", "H", "H", "H", "H", "H", "Y", "Y", "Y", "H", "H", "H", "Si", "Si", "Si", "Si", "Si", "Si", "Si", "Si", "Si", "Si", "Si", "Si", "Si", "Si", "Si", "Si", "Si", "Si", "Si", "Si", "Si", "Si", "Si", "Si", "Si", "Si", "Si", "Si", "Si", "Si", "Si", "Si", "Si", "Si", "Si", "Si", "Si", "Si", "Si", "Si", "Si", "Si", "Si", "Si", "Si", "Si", "Si", "Si", "H", "H", "H", "Y", "Y", "Y", "H", "H", "H", "H", "H", "H", "Y", "Y", "Y", "H", "H", "H", "H", "H", "H", "Y", "Y", "Y", "H", "H", "H", "H", "H", "H", "Y", "Y", "Y"], "cartesian_positions_angstrom": [[-1.923, 3.333, -16.067], [-3.848, 0.001, -16.067], [-5.769, 3.331, -16.067], [0.0, 2.222, -14.661], [-1.922, 5.558, -14.661], [-3.842, 2.224, -14.661], [-1.919, 3.333, -13.708], [-5.765, 3.335, -13.708], [-3.841, 0.003, -13.708], [-5.763, 1.115, -13.621], [-3.84, 4.446, -13.619], [-1.916, 1.114, -13.615], [-3.834, 2.223, -11.456], [-1.911, 5.554, -11.457], [-5.758, -1.108, -11.457], [-1.912, 3.333, -10.595], [-3.835, 0.002, -10.595], [-5.758, 3.333, -10.595], [-3.84, 0.001, -8.246], [-5.763, 3.332, -8.246], [-1.917, 3.332, -8.246], [-5.763, 1.11, -7.464], [-1.917, 1.11, -7.465], [-3.84, 4.442, -7.465], [-1.923, 1.11, -5.104], [-3.846, -2.221, -5.104], [0.0, 4.442, -5.104], [0.0, 2.221, -4.318], [-1.923, -1.11, -4.318], [-3.846, 2.221, -4.318], [0.0, 2.221, -1.963], [-1.923, -1.11, -1.963], [-3.846, 2.221, -1.963], [-3.846, 0.0, -1.178], [0.0, 6.662, -1.178], [-1.923, 3.331, -1.178], [-3.846, 0.0, 1.178], [0.0, 6.662, 1.178], [-1.923, 3.331, 1.178], [-1.923, 1.11, 1.963], [-3.846, -2.221, 1.963], [0.0, 4.442, 1.963], [-1.923, 1.11, 4.318], [-3.846, -2.221, 4.318], [0.0, 4.442, 4.318], [0.0, 2.221, 5.104], [-1.923, -1.11, 5.104], [-3.846, 2.221, 5.104], [-1.927, 5.551, 7.464], [-3.85, 2.216, 7.464], [-5.776, -1.114, 7.464], [-1.929, 3.331, 8.244], [-3.853, -0.004, 8.244], [-5.773, 3.328, 8.244], [-1.938, 3.328, 10.593], [-3.862, -0.003, 10.593], [-0.015, -0.003, 10.593], [-1.938, 1.107, 11.454], [-3.862, -2.225, 11.453], [-0.015, 4.438, 11.453], [-1.938, -1.112, 13.618], [-3.861, 2.219, 13.623], [-0.015, 2.219, 13.624], [-1.937, 3.328, 13.706], [-3.86, -0.004, 13.706], [-0.015, -0.004, 13.706], [-0.02, 4.443, 14.662], [-3.861, -2.22, 14.662], [-1.941, 1.107, 14.662], [-1.935, 3.332, 16.069], [-3.86, 0.002, 16.069], [-0.011, 0.002, 16.069], [-1.933, 1.11, 16.845], [-3.856, -2.221, 16.845], [-0.01, 4.441, 16.845], [-3.857, 2.223, 17.53], [-0.011, 2.223, 17.53], [-1.934, -1.108, 17.53], [-1.929, 1.114, 19.097], [-3.852, -2.217, 19.097], [-0.006, 4.446, 19.097], [-3.849, 2.222, 19.809], [-0.003, 2.222, 19.809], [-1.926, -1.11, 19.809], [-0.006, 0.004, 20.522], [-1.929, 3.335, 20.522], [-3.852, 0.004, 20.522], [-3.845, 2.225, 22.09], [0.002, 2.225, 22.09], [-1.922, -1.106, 22.091], [0.005, 0.002, 22.771], [-1.919, 3.333, 22.771], [-3.842, 0.002, 22.771]]}, "structure_relaxed_in_r2scan": {"lattice_angstrom": [[0.0, 6.662, 0.0], [-5.77, -3.331, 0.0], [-0.026, -2.208, 39.558]], "species": ["H", "H", "H", "H", "H", "H", "Y", "Y", "Y", "H", "H", "H", "Si", "Si", "Si", "Si", "Si", "Si", "Si", "Si", "Si", "Si", "Si", "Si", "Si", "Si", "Si", "Si", "Si", "Si", "Si", "Si", "Si", "Si", "Si", "Si", "Si", "Si", "Si", "Si", "Si", "Si", "Si", "Si", "Si", "Si", "Si", "Si", "Si", "Si", "Si", "Si", "Si", "Si", "Si", "Si", "Si", "Si", "Si", "Si", "H", "H", "H", "Y", "Y", "Y", "H", "H", "H", "H", "H", "H", "Y", "Y", "Y", "H", "H", "H", "H", "H", "H", "Y", "Y", "Y", "H", "H", "H", "H", "H", "H", "Y", "Y", "Y"], "cartesian_positions_angstrom": [[-1.919, 3.331, -16.035], [-3.843, -0.001, -16.035], [-5.766, 3.33, -16.035], [0.001, 2.222, -14.618], [-1.922, 5.555, -14.619], [-3.844, 2.223, -14.618], [-1.921, 3.333, -13.699], [-5.768, 3.334, -13.699], [-3.844, 0.002, -13.699], [-5.764, 1.111, -13.642], [-3.841, 4.442, -13.641], [-1.918, 1.111, -13.638], [-3.844, 2.223, -11.48], [-1.92, 5.554, -11.48], [-5.767, -1.108, -11.48], [-1.911, 3.328, -10.593], [-3.834, -0.003, -10.593], [-5.758, 3.328, -10.593], [-3.846, 0.002, -8.244], [-5.77, 3.333, -8.244], [-1.923, 3.333, -8.244], [-5.764, 1.109, -7.464], [-1.918, 1.109, -7.464], [-3.841, 4.44, -7.464], [-1.923, 1.11, -5.104], [-3.846, -2.221, -5.104], [0.0, 4.442, -5.104], [0.0, 2.221, -4.318], [-1.923, -1.11, -4.318], [-3.846, 2.221, -4.318], [0.0, 2.221, -1.963], [-1.923, -1.11, -1.963], [-3.846, 2.221, -1.963], [-3.846, 0.0, -1.178], [0.0, 6.662, -1.178], [-1.923, 3.331, -1.178], [-3.846, 0.0, 1.178], [0.0, 6.662, 1.178], [-1.923, 3.331, 1.178], [-1.923, 1.11, 1.963], [-3.846, -2.221, 1.963], [0.0, 4.442, 1.963], [-1.923, 1.11, 4.318], [-3.846, -2.221, 4.318], [0.0, 4.442, 4.318], [0.0, 2.221, 5.104], [-1.923, -1.11, 5.104], [-3.846, 2.221, 5.104], [-1.93, 5.551, 7.465], [-3.853, 2.22, 7.465], [-5.776, -1.111, 7.465], [-1.925, 3.327, 8.249], [-3.848, -0.004, 8.249], [-5.771, 3.327, 8.248], [-1.937, 3.331, 10.599], [-3.86, 0.0, 10.599], [-0.014, 0.0, 10.599], [-1.928, 1.106, 11.487], [-3.851, -2.226, 11.487], [-0.005, 4.436, 11.487], [-1.932, -1.114, 13.649], [-3.855, 2.217, 13.652], [-0.008, 2.217, 13.653], [-1.928, 3.326, 13.711], [-3.851, -0.006, 13.712], [-0.005, -0.006, 13.711], [-0.005, 4.437, 14.634], [-3.85, -2.226, 14.634], [-1.928, 1.104, 14.634], [-1.925, 3.326, 16.053], [-3.848, -0.004, 16.053], [-0.002, -0.004, 16.052], [-1.924, 1.106, 16.866], [-3.848, -2.225, 16.867], [-0.001, 4.438, 16.867], [-3.856, 2.222, 17.493], [-0.009, 2.222, 17.493], [-1.932, -1.11, 17.492], [-1.937, 1.116, 19.087], [-3.86, -2.216, 19.087], [-0.014, 4.447, 19.087], [-3.855, 2.223, 19.791], [-0.008, 2.223, 19.791], [-1.932, -1.108, 19.791], [-0.003, 0.0, 20.496], [-1.926, 3.332, 20.496], [-3.85, 0.0, 20.496], [-3.856, 2.227, 22.092], [-0.01, 2.227, 22.092], [-1.933, -1.104, 22.092], [-0.019, 0.011, 22.713], [-1.942, 3.342, 22.713], [-3.865, 0.011, 22.713]]}}], "notes_on_the_results": {"notes": ["at electron barriers under 0.11 eV the Fermi level is inside r²SCAN's own conduction band, whose electrons may hold the barrier up", "a negative interface energy may mean that the two crystals gain by reacting, or may come from where a free chemical potential was put in its range. The barrier is that of the arrangements found, and another search could give a different one", "the search could add or remove atoms at the chemical potentials given, as if from a reservoir, and the interface energy includes what that gained; had the two crystals been their only source, with pure elements left over, the same cells would give 0.31 J/m², or less if those elements reacted in turn"]}, "run_times": ["structure search with the learned potential PET-MAD, 3 runs (87 to 213 atoms): 750 to 1,392 s each on 16 vCPUs (AMD EPYC).", "r²SCAN relaxation in our DFT code, 2 runs (87 to 93 atoms): 26 to 36 s each on 16 vCPUs (AMD EPYC).", "r²SCAN single point in our DFT code (87 atoms): 115 s on 16 vCPUs (AMD EPYC).", "r²SCAN single point in our DFT code (93 atoms): 56 s on 16 vCPUs (AMD EPYC)."]}